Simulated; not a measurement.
{"formula": "CaPd2Sn", "space_group": "R-3m", "property": "relaxed structure and formation energy", "method": {"name": "r²SCAN", "program": "dft", "known_error": "On alloys and other crystals with few anions or none in our tests, it missed measured formation enthalpies by 0.05 eV per atom and volumes by 1.5% on average. Its competing phases and elements may have used any of our builds. Put on one zero, their energies agreed within 0.13 meV per atom in nine of ten, but about one magnetic run in fifty ended in another state."}, "notes": ["A learned potential took the relaxation's first steps, and DFT finished it. No distortion of lower symmetry was looked for, except any that an order of spins or orbitals brings, so the crystal may be unstable against one.", "The values with spin–orbit coupling rest on a further run, with no atom moved. All the others leave it out.", "The hull is built from a list of measured and predicted phases of these elements, in the same method. Most of those were relaxed by a learned potential and then loosely by DFT, which in a few left the potential's cell as it was.", "In our tests the cohesive energies of 22 transition metals missed by 0.4 eV per atom on average, and a compound carries its elements' errors in proportion.", "The states at the Fermi level are averaged over about 0.1 eV.", "The formation energy is relative to fcc Ca, fcc Pd (ferromagnetic in r²SCAN, unlike the real metal; the moments lower that metal by about 10 meV per Pd atom) and grey Sn.", "r²SCAN puts grey tin, the reference for Sn, about 0.1 eV per atom too far below white tin, the metal (against the real difference in Mehl et al., arXiv:2010.07168). So a metal's formation energy can be about 0.1 eV too high for each Sn atom, as our fit to measured intermetallics also finds, with a wide scatter. That changes its energy above the hull only where elemental Sn is a competing phase."], "structure": {"cell": {"a": 4.597, "c": 13.972}, "sites": [["Ca", "3a", 0, 0, 0], ["Pd", "6c", 0, 0, 0.2068], ["Sn", "3b", 0, 0, 0.5]], "relaxed_in": "r²SCAN", "before_relaxation": {"source": "a calculated one from the Alexandria database", "space_group": "R-3m", "cell": {"a": 4.642, "c": 13.617}, "sites": [["Ca", "3a", 0, 0, 0], ["Pd", "6c", 0, 0, 0.2132], ["Sn", "3b", 0, 0, 0.5]]}}, "values": {"formation_energy_eV_per_atom": -0.726, "energy_above_hull_meV_per_atom": 41, "cohesive_energy_eV_per_atom": 4.11, "band_gap_eV": 0.0, "states_at_fermi_level_per_eV_per_atom": 0.46, "unenhanced_sommerfeld_coefficient_mJ_per_K2_per_mol_of_atoms": 1.08, "density_g_per_cm3": 7.24, "volume_Å3_per_atom": 21.31, "magnetic_order": "none", "formation_energy_with_spin_orbit_eV_per_atom": -0.721, "band_gap_with_spin_orbit_eV": 0.0, "states_at_fermi_level_with_spin_orbit_per_eV_per_atom": 0.46, "dimensions_of_bonding": 3, "is_polar": false, "nearest_neighbours_Å": {"Pd–Sn": 2.71, "Ca–Pd": 2.89}, "neighbours": {"Ca": "8 Pd (2 at 2.89 and 6 at 3.19 Å) and 6 Sn at 3.53 Å", "Pd": "3 Sn at 2.71 Å, 3 Pd at 2.88 Å and 4 Ca (1 at 2.89 and 3 at 3.19 Å)", "Sn": "6 Pd at 2.71 Å and 6 Ca at 3.53 Å [distorted icosahedron]"}, "lowest_mixture_of_other_formulas": [{"formula": "Ca2Pd9Sn3", "space_group": "Cmcm", "share_of_atoms": 0.438, "formation_energy_eV_per_atom": -0.657, "structure_is_by_analogy": true}, {"formula": "CaPdSn", "space_group": "Pnma", "share_of_atoms": 0.375, "formation_energy_eV_per_atom": -0.843, "structure_is_from": "the Materials Project"}, {"formula": "Ca2Pd3Sn", "space_group": "R-3m", "share_of_atoms": 0.188, "formation_energy_eV_per_atom": -0.806, "structure_is_by_analogy": true}], "energy_above_that_mixture_meV_per_atom": 28}, "notes_on_the_results": {"notes": ["The crystal lies 41 meV per atom above another structure of this formula, one built by analogy with a form of EuPd₂Ge, in space group Pna2_1. That structure has a formation energy of −0.767 eV per atom and 21.0 Å³ per atom, and is listed with 16 atoms in its primitive cell. On its own mesh of k-points, that structure's gap is zero in r²SCAN.", "No lower state came from starting with parallel spins."]}, "run_times": {"relaxation_and_ground_state": ["The learned potential PET-MAD, first guess at the structure, which DFT may not use (4 atoms): 11 s on 4 vCPUs (Intel Xeon).", "r²SCAN single point, 4 runs (4 atoms): from 5 s (432 k-points, light settings) to 10 s (432 k-points, spin-polarised, light settings) on 4 vCPUs (Intel Xeon), summing to 29 s.", "r²SCAN relaxation (4 atoms, 448 k-points, 5 steps): 13 s on 4 vCPUs (Intel Xeon).", "r²SCAN relaxation (4 atoms, 2,700 k-points, 6 steps): 16 s on 16 vCPUs (AMD EPYC).", "r²SCAN single point with band energies (4 atoms, 675 k-points, bands at 288 k-points): 15 s on 4 vCPUs (Intel Xeon).", "r²SCAN single point with density of states (4 atoms, 2,000 k-points): 14 s on 4 vCPUs (Intel Xeon).", "r²SCAN+SOC single point with density of states (4 atoms, 2,000 k-points): 26 s on 16 vCPUs (Intel Xeon).", "Together these used 17 vCPU-minutes."]}}